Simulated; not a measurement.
{"reaction": "Bi(tBu)3 → BiH(tBu)2 + Me2C=CH2", "what": "β-Hydride elimination from tBu in tris(tert-butyl)bismuth, in the gas", "ligands": {"tBu": "tert-butyl"}, "about": "Each species is calculated as one uncharged molecule in vacuum, in its lowest form found, whatever its form in a real solid, liquid or vapour. Molecules are chosen to fill series, and some have never been made.", "series": ["β-Hydride elimination from tBu in M(tBu)3, in the gas", "β-Hydride elimination from X in BiX3, in the gas"], "method": {"program": "The DFT code, in Gaussian basis sets, with all electrons and scalar relativity (X2C).", "structures": "Shapes, conformers and spins were searched with the learned potential OrbMol-v2. The lowest few of each spin were then relaxed in PBE0-D3(BJ), which also gave the harmonic vibrations. That used x2c-TZVPPall on C and H, and the energies' basis on other atoms.", "energies": "Single points on those structures, each with a search for lower electronic states, in x2c-TZVPPall (quadruple zeta from K on) with added diffuse functions, and with no counterpoise correction. Open shells are unrestricted, and so is a singlet where that lowers it. Each species has the spin that is lowest in ωB97M-V, which is the main method. ωB97M(2) is a double hybrid.", "CCSD(T)": "On restricted Hartree–Fock orbitals, in x2c-TZVPPall, plus MP2's change on going to x2c-QZVPPall with added diffuse functions. Hf to Hg instead have cc-pwCVTZ-PP and cc-pwCVQZ-PP, with core potentials. The valence is correlated, with any shells just under it, and the rest is frozen. It isn't extrapolated to a complete basis.", "thermal_terms": "An ideal gas at 1 bar, of rigid rotors with PBE0-D3(BJ)'s unscaled harmonic vibrations. The entropy of modes under about 100 cm⁻¹ is damped by Grimme's formula. Only one conformer counts, so entropies and free energies of floppy molecules are rough. All the methods share these terms, and the spin–orbit shift.", "charges_and_bond_orders": "Intrinsic charges and spin populations come from the DFT code's own form of intrinsic atomic orbitals, and bond orders are Wiberg–Mayer indices in similar orbitals.", "spin_orbit_coupling": "Its shift is that of self-consistent two-component PBE0, in a triple-zeta basis with spin–orbit core potentials on heavy atoms. A light degenerate radical has its first-order lowering instead, and a free F, Cl or Br atom has its hydride's shift plus that lowering (an atom's from the DFT code's built-in PBE atom)."}, "check_against_measurements": "This kind of step is unchecked, as the check had no such case. On 16 measured enthalpies of reductive elimination (of H2, CH4, SiH4 or a halogen, mostly from groups 13 and 14), ωB97M-V is off by a mean of 11 kJ/mol (3.7%), and passes the marks that were set beforehand.", "check_of_the_search": "Of 139 random reactions that were searched again, with 2.5 times the effort and other random starts, 0 of 263 species and 2 of 32 saddles came out over 4 kJ/mol lower. The largest fall in a barrier was 41 kJ/mol (13%). The reaction enthalpies moved by a mean of 0.1 kJ/mol (0.04%). That leaves out 1 whose repeat hadn't ended.", "products_less_reactants": {"enthalpy_at_298_K_kJ_per_mol": {"ωB97M-V": 71.7, "PBE0-D3(BJ)": 79.7, "r²SCAN-D4": 70.9, "ωB97M(2)": 77.3, "CCSD(T)": 77.5}, "agreement": "The 5 values agree on its sign. They span 9 kJ/mol, or 12% of ωB97M-V's.", "its_parts_kJ_per_mol": {"ωB97M-V electronic energy": 87.7, "spin–orbit shift": 1.3, "PBE0-D3(BJ) zero-point energy": -18.4, "heating to 298 K": 1.1}, "PBE0-D3(BJ)_entropy_at_298_K_J_per_mol_K": 200, "ωB97M-V_Gibbs_energy_at_1_bar_kJ_per_mol": {"298 K": 12, "500 K": -29, "700 K": -69}, "D3(BJ)_dispersion's_part_of_PBE0's_value_kJ_per_mol": 29.4}, "barrier": {"path": "One step, in the reactant's spin, in which a hydrogen moves from the ligand's β carbon to the centre, through a four-membered ring. No other mechanism was searched, and one may be faster.", "no_result": "In 32 tries the learned potential OrbMol-v2 found no saddle point that joins these reactants and products. That doesn't show that there is none."}, "species": [{"species": "Bi(tBu)3", "name": "tris(tert-butyl)bismuth", "formula": "C12H27Bi", "spin": "singlet", "starts_relaxed": {"by the learned potential": 32, "by DFT, until clearly higher": 1}, "in_PBE0-D3(BJ)": {"bonds_to_the_centre": [{"ligand": "tBu", "count": 3, "distances_Å": {"Bi–C": 2.32}, "bond_order": 0.85, "relaxed_force_constant_N_per_m": 142, "ligand's_intrinsic_charge_e": -0.18}], "angles_degrees": {"C–Bi–C": [102]}, "centre's_charge_e": {"intrinsic": 0.56, "Bader": 0.83}, "dipole_moment_D": 0.32, "highest_filled_level_eV": -5.91, "orbital_gap_eV": 5.62, "zero_point_energy_kJ_per_mol": 953.0, "entropy_at_298_K_J_per_mol_K": 574, "strongest_harmonic_infrared_bands_[cm⁻¹,km/mol]": [[1172, 100], [3001, 673], [3079, 119], [3095, 64], [3122, 100]], "atoms_Å": "Bi 0.000 0.000 0.000; C -0.030 -1.735 -2.769; C -0.921 -0.802 -1.973; C -2.218 -1.502 -1.604; C -1.243 0.440 -2.791; H 0.885 -1.245 -3.105; H 0.251 -2.625 -2.207; H -0.562 -2.071 -3.670; H -2.048 -2.433 -1.062; H -2.869 -0.869 -0.996; H -2.773 -1.756 -2.518; H -1.897 1.127 -2.248; H -0.348 0.991 -3.084; H -1.766 0.151 -3.713; C 1.105 -1.665 2.402; C 0.077 -1.912 1.311; C -1.303 -2.010 1.944; C 0.401 -3.192 0.566; H 1.060 -2.475 3.143; H 0.923 -0.729 2.936; H 2.124 -1.641 2.014; H -1.328 -2.849 2.652; H -1.560 -1.106 2.502; H -2.089 -2.183 1.207; H -0.351 -3.435 -0.185; H 1.371 -3.152 0.070; H 0.430 -4.033 1.274; C 2.993 -1.011 -0.830; C 2.228 0.274 -0.584; C 2.256 1.149 -1.826; C 2.847 1.039 0.576; H 4.027 -0.774 -1.116; H 2.562 -1.607 -1.635; H 3.045 -1.637 0.061; H 3.291 1.444 -2.046; H 1.874 0.632 -2.707; H 1.679 2.069 -1.695; H 2.850 0.462 1.502; H 3.891 1.288 0.342; H 2.324 1.979 0.770"}}, {"species": "BiH(tBu)2", "name": "bis(tert-butyl)hydridobismuth", "formula": "C8H19Bi", "spin": "singlet", "starts_relaxed": {"by the learned potential": 32, "by DFT, until clearly higher": 1}, "in_PBE0-D3(BJ)": {"bonds_to_the_centre": [{"ligand": "H", "count": 1, "distances_Å": {"Bi–H": 1.794}, "bond_order": 0.96, "relaxed_force_constant_N_per_m": 189, "ligand's_intrinsic_charge_e": -0.13}, {"ligand": "tBu", "count": 2, "distances_Å": {"Bi–C": 2.308}, "bond_order": 0.87, "relaxed_force_constant_N_per_m": 147, "ligand's_intrinsic_charge_e": -0.17}], "angles_degrees": {"C–Bi–C": [103], "C–Bi–H": [92, 93]}, "centre's_charge_e": {"intrinsic": 0.47, "Bader": 0.82}, "dipole_moment_D": 0.74, "highest_filled_level_eV": -6.22, "orbital_gap_eV": 5.85, "zero_point_energy_kJ_per_mol": 651.3, "entropy_at_298_K_J_per_mol_K": 484, "strongest_harmonic_infrared_bands_[cm⁻¹,km/mol]": [[1174, 72], [1790, 217], [3002, 340], [3007, 79], [3078, 80]], "atoms_Å": "Bi 0.000 0.000 0.000; H 0.672 -1.599 0.459; C 3.042 -0.269 -0.980; C 1.794 0.504 -1.361; C 1.342 0.100 -2.756; C 2.047 2.000 -1.313; H 3.854 -0.028 -1.680; H 3.392 -0.026 0.023; H 2.877 -1.347 -1.024; H 1.128 -0.970 -2.822; H 0.447 0.642 -3.072; H 2.134 0.319 -3.484; H 2.818 2.272 -2.046; H 2.404 2.327 -0.334; H 1.153 2.579 -1.557; C 0.195 2.394 1.988; C 0.587 0.926 2.026; C -0.260 0.188 3.050; C 2.057 0.772 2.360; H 0.775 2.958 1.255; H -0.864 2.528 1.753; H 0.372 2.854 2.969; H -1.329 0.265 2.834; H 0.000 -0.872 3.104; H -0.098 0.619 4.047; H 2.368 -0.274 2.360; H 2.698 1.317 1.665; H 2.252 1.176 3.363"}}, {"species": "Me2C=CH2", "name": "isobutene", "formula": "C4H8", "smiles": "C=C(C)C", "spin": "singlet"}], "run_times": ["search over shapes, conformers and spins, with the learned potential OrbMol-v2, 3 runs (12 to 40 atoms): 18 to 384 s each on 4 vCPUs (AMD EPYC, Intel Xeon).", "PBE0-D3(BJ) relaxations and vibrations, in the DFT code, 2 runs (28 to 40 atoms): 224 to 499 s each on 16 vCPUs (AMD EPYC).", "single points in four functionals, with PBE0's charges and bond orders, in the DFT code, 2 runs (28 to 40 atoms): 166 to 303 s each on 16 vCPUs (AMD EPYC).", "PBE0-D3(BJ) relaxations and vibrations, in the DFT code (12 atoms): 16 s on 4 vCPUs (AMD EPYC).", "single points in four functionals, with PBE0's charges and bond orders, in the DFT code (12 atoms): 53 s on 4 vCPUs (AMD EPYC).", "PBE0 single points without and with spin–orbit coupling, in the DFT code (40 atoms): 32 s on 16 vCPUs (AMD EPYC).", "CCSD(T) in a triple-zeta basis, and MP2 in a quadruple-zeta one, in the DFT code, 2 runs (28 to 40 atoms): 33 to 111 s each on one H200.", "PBE0 single points without and with spin–orbit coupling, in the DFT code (28 atoms): 23 s on 8 vCPUs (AMD EPYC).", "PBE0 single points without and with spin–orbit coupling, in the DFT code (12 atoms): 4 s on 4 vCPUs (AMD EPYC).", "CCSD(T) in a triple-zeta basis, and MP2 in a quadruple-zeta one, in the DFT code (12 atoms): 16 s on 8 vCPUs (AMD EPYC).", "search for the saddle point, with the learned potential OrbMol-v2 (40 atoms): 767 s on 4 vCPUs (Intel Xeon)."]}